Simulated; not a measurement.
{"formula": "Tl2NpI2Br4", "space_group": "C2/m", "property": "magnetic ground state among collinear orders", "method": {"name": "r²SCAN+rVV10", "program": "dft", "known_error": "On compounds of Ce, Yb and the actinides in our tests, it told rightly whether a magnet has a net moment or is an antiferromagnet in 29 of 41, and gave moments to 30 of 43 that have no magnetic order."}, "notes": ["The moments are spins alone, and a site's is that within a sphere whose radius is about 0.4 of its atom's shortest bond.", "The values with spin–orbit coupling rest on a further run, with no atom moved and the spins started along c. All the others leave it out. A small change in an actinide's spin doesn't show that the coupling matters little.", "A partly filled 5f shell has several states in r²SCAN, and a calculation can end in one that is up to 0.1 eV per atom above the lowest, with another gap and another ranking of the magnetic orders.", "The moments on neptunium are the spins alone, without the orbital moment, which opposes the spin and is usually as large or larger. The real moments on neptunium, and their order, may be quite different, or they may vanish.", "The fillings of the 5f orbitals in these states weren't compared, so some of the difference between them may not be a coupling of the spins.", "r²SCAN puts the filled 5f levels of neptunium too high and the empty ones too low, so the real gap may be much wider than r²SCAN's, as it was by 1.5 to 2 eV in our tests of three dioxides.", "With spin–orbit coupling a gap in r²SCAN+rVV10 is usually too narrow, so it needn't be nearer the real one than the gap without."], "caution": "Some of these results are doubtful; see the notes after them.", "structure": {"cell": {"a": 13.86, "b": 7.526, "c": 7.677, "beta": 124.63}, "sites": [["Tl", "4i", 0.243, 0, 0.7902], ["Np", "2a", 0, 0, 0], ["I", "4i", 0.2563, 0, 0.3467], ["Br", "8j", 0.0432, 0.2538, 0.7942]], "relaxed_in": "r²SCAN+rVV10", "starting_structure": "a calculated one from the Alexandria database"}, "values": {"magnetic_order": "antiferromagnetic", "kind_of_order_is_decided_in_this_method": true, "net_moment_μB_per_formula_unit": 0.0, "site_moments_μB": {"Np": [3.0, -3.0], "I": [0.04, -0.04]}, "with_spin_orbit": {"sizes_of_spin_moments_μB": {"Np": 2.84}}, "without_it_on_the_same_k_points": {"sizes_of_spin_moments_μB": {"Np": 2.99}}, "list_of_orders": [{"order": "the ground state's order (spins opposed in all of the Np–Np pairs at 7.50 Å, all at 7.76 Å and half at 7.80 Å)", "energy_meV_per_magnetic_atom": -165}, {"order": "spins opposed in all of the Np–Np pairs at 7.50 Å, none at 7.76 Å and half at 7.80 Å", "energy_meV_per_magnetic_atom": -0.5}, {"order": "spins opposed in none of the Np–Np pairs at 7.50 Å, none at 7.76 Å and all at 7.80 Å", "energy_meV_per_magnetic_atom": -0.1}, {"order": "spins opposed in none of the Np–Np pairs at 7.50 Å, all at 7.76 Å and all at 7.80 Å", "energy_meV_per_magnetic_atom": -0.1}, {"order": "parallel spins", "energy_meV_per_magnetic_atom": 0}]}, "ground_state": {"method": "r²SCAN+rVV10", "program": "dft", "energy_above_hull_meV_per_atom": 27}, "notes_on_the_results": {"notes": ["By their coarse meshes of k-points, the list's energies can be several meV off.", "Spins are opposed in all of the Np–Np pairs at 7.53 Å and in all at 7.68 Å. The spins form alternating (1 1 −1) layers, 5.4 Å apart. With its spins parallel, the net moment is 3.00 μB per formula unit, which counts the spin outside the spheres too.", "This is the lowest state found from seven collinear starts. The list's distances and energies, per Np, are from rougher runs with fewer k-points, on the structure relaxed from parallel spins. With the two compared states relaxed and with the full k-points, this state lies 168 meV per Np below parallel spins. The list leaves out further states, from +0.1 up."]}}